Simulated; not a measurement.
{"formula": "KTi8O16", "space_group": "P-1", "property": "Bader charges", "method": {"name": "r²SCAN+U (U = 1.4 eV on Ti), with Bader's analysis of the density", "program": "our DFT code", "known_error": "In our tests on over 100 crystals, our DFT code's and VASP's mean charges of an element differed by 0.01 e in the median, and by about 0.3 e at most, in perchlorates, where our DFT code's match a calculation with all the electrons."}, "notes": ["Sites are numbered by element in the order of the structure's list, and are given only where an element's atoms differ by 0.05 e or more.", "A Bader charge is not an oxidation state: in a salt it's usually smaller, and in an alloy it also counts how the atoms share the space.", "Our own script averages the atoms' charges, and gives any maximum of the density on a bond between two like atoms of a non-metal or metalloid to those atoms.", "Electrons between the atoms, as in an electride, count as an atom's unless the density has a maximum there.", "The remaining notes are on the crystal's structure and ground state.", "r²SCAN+U can choose the wrong magnetic order, or give one to a crystal that really has none."], "caution": "The crystal's structure or ground state is in some doubt; see the notes after the results.", "structure": {"cell": {"a": 5.946, "b": 7.326, "c": 7.378, "alpha": 87.83, "beta": 78.31, "gamma": 78.22}, "sites": [["K", "1a", 0, 0, 0], ["Ti", "2i", 0.0719, 0.1882, 0.5155], ["Ti", "2i", 0.1671, 0.5125, 0.8173], ["Ti", "2i", 0.3381, 0.4724, 0.1783], ["Ti", "2i", 0.425, 0.8185, 0.4748], ["O", "2i", 0.0254, 0.6266, 0.2942], ["O", "2i", 0.1462, 0.3601, 0.0475], ["O", "2i", 0.1686, 0.7068, 0.6242], ["O", "2i", 0.1704, 0.9491, 0.3634], ["O", "2i", 0.3263, 0.0523, 0.6347], ["O", "2i", 0.3324, 0.2948, 0.377], ["O", "2i", 0.3528, 0.6384, 0.9518], ["O", "2i", 0.4853, 0.3779, 0.7035]], "relaxed_in": "r²SCAN+U (U = 1.4 eV on Ti)", "starting_structure": "a guess, made by putting other elements into another crystal's structure, and relaxing or resizing it with learned potentials"}, "values": {"mean_charges_e": {"K": 0.91, "Ti": 2.35, "O": -1.23}, "charges_of_unlike_sites_e": {"Ti1": 2.37, "Ti2": 2.28, "Ti3": 2.37, "Ti4": 2.38}, "mean_basin_volumes_Å3": {"K": 21.0, "Ti": 7.0, "O": 13.9}}, "ground_state": {"method": "r²SCAN+U", "program": "our DFT code", "energy_above_hull_meV_per_atom": 11, "magnetic_order": "ferromagnetic", "kind_of_order_is_decided_in_this_method": false}, "notes_on_the_results": {"notes": ["The basins leave out 3% of the cell, where the density is under 0.001 electrons per bohr³.", "The remaining notes are on the crystal's structure and ground state.", "The magnetic order is undecided, since the lowest states are too close to rank with confidence.", "The ground state's Fermi level lies about 0.2 eV above a gap of about 2.9 eV, with 1 electron between them for every 25 atoms. A functional without exact exchange, or a high symmetry, can spread out a carrier that the real crystal traps.", "The crystal comes out as a metal with its U, which suits insulators: a U favours moments, and an order of charges or orbitals that would open a gap can be missed."]}, "run_times": {"this_property": ["Our DFT code, r²SCAN+U single point with Bader charges (25 atoms, 324 k-points, spin-polarised): 4.0 min on 16 vCPUs (Intel Xeon)."]}}